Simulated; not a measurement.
{"material": "Pm-3m PrMg(111) on R-3m PtCoO₂(0001)", "family": "joints between two conductors", "design": {"substrate": "PtCoO2", "film": "PrMg", "fit": 1}, "method": "One abrupt interface between two stoichiometric slabs in vacuum, at 0 K, with the film strained to the substrate. Indices are on the axes of each space group's standard setting. Each crystal was relaxed beforehand in r²SCAN+rVV10 in VASP. The learned potential PET-MAD ranked its faces and endings, and with D3 chose the arrangement, and but for magnetic metals and some other magnets set the film's thinning and inner displacements and each slab's far face, which DFT holds as they are. r²SCAN+rVV10 in our DFT code (PAW, 480 eV, dipole correction) relaxed up to 6 Å on each side of the interface, and the same atoms of each slab alone, for up to three pairs of endings. The values are those of the pair with the highest work of separation less the cost of its two cuts, which is the potential's less what the bare slabs gain in DFT.", "check_against_measurements": {"summary": "The works were compared with published values for 30 pairs. The 6 pairs of solid elements, whose values rest on estimated surface energies, were 0.27 J/m² off (root mean square), but the 24 of a metal on a carbide, nitride or boride, mostly measured as liquid drops and then raised by 28% (the median by which the solid metals' calculated surface energies exceed their liquids' measured surface tensions), were 1.3 J/m² too high on average, and their differences hardly beat predicting none (1.15 against 1.26 J/m²). The work functions of 41 faces, nearly all of elements, were 0.31 eV off, and 0.11 eV too low on average. Works between other compounds, and the distance, are unchecked. About a fifth of the library was added after this comparison: most of its magnets, ordered alloys and semimetals, every crystal of over 24 atoms, and those with Pr, Nd or a noble gas.", "properties": {"work of separation": {"bar": "missed, with an error in a change of 1.18 J/m², against a bar of 0.45 and 1.44 for predicting no change", "least_change_taken_as_resolved": "1.45 J/m²"}, "contact potential": {"bar": "missed, with an error in a change of 0.41 eV, against a bar of 0.30 and 0.82 for predicting no change", "least_change_taken_as_resolved": "0.45 eV"}}}, "warnings": ["The 4f electrons of Pr are held in the core, as for a trivalent atom, by pslibrary's PAW files with an added f projector that was set by agreement with VASP.", "Nothing tests how far the two crystals would react in time, or whether this interface could be grown. Other faces, endings or oxygen contents can give very different values."], "caution": "Some of these results are doubtful; see the notes after them.", "substrate": {"formula": "PtCoO2", "space_group": "R-3m", "lattice_lengths_A": [2.815, 2.815, 17.819], "face": "(0001)", "cells_in_the_ending": 1, "outer_planes_before_relaxing": "Pt, O at 2.0 Å, Co at 3.0 Å", "on_the_relaxed_bare_face": "each element's outermost atom lies at a depth of 0.0 Å for Pt, 2.0 Å for O and 3.0 Å for Co", "bare_work_function_eV": 5.27}, "film": {"formula": "PrMg", "space_group": "Pm-3m", "lattice_lengths_A": [3.909, 3.909, 3.909], "face": "(111)", "cells_in_the_ending": 1, "outer_planes_before_relaxing": "Pr, Mg at 1.1 Å, Pr at 2.3 Å", "on_the_relaxed_bare_face": "each element's outermost atom lies at a depth of 0.0 Å for Pr and 1.0 Å for Mg", "note": "The lattice lengths are the unstrained crystal's, and the bare levels the strained film's.", "bare_work_function_eV": 2.59}, "fit": "1 cell of PrMg(111) on 4 of PtCoO₂(0001), with [1-10] along [1-210], in 27.5 Å² and 44 atoms; the film is strained by +1.8% and +1.8% in the plane and −0.7% along its normal", "values": {"work_of_separation_J_per_m2": 4.92, "shortest_distance_across_A": 2.63, "contact_potential_eV": -2.68}, "standard_errors": {"work_of_separation_J_per_m2": 0.14, "contact_potential_eV": 0.91, "shortest_distance_across_A": 0.29}, "definitions": {"work_of_separation_J_per_m2": "The energy to part the interface into two relaxed slabs, with the film still strained.", "shortest_distance_across_A": "The shortest distance between an atom of the substrate and one of the film.", "contact_potential_eV": "The film's work function less the substrate's, on the bare faces that join.", "standard_errors": "Rough allowances for tied endings, a field in a slab, charge in r²SCAN's bands or a semimetal's gap on the k-mesh. They aren't statistical, and leave out the method's own error."}, "search": ["the learned potential PET-MAD, with D3's dispersion, relaxed 64 placings of 4 pairs of endings, and has a work of separation of 4.67 J/m² for this one", "PtCoO₂ ends, before relaxing and in one cell of its face, in Pt, O at 2.0 Å, Co at 3.0 Å", "PrMg ends, before relaxing and in one cell of its face, in Pr, Mg at 1.1 Å, Pr at 2.3 Å", "the potential has no spin, and was given La in place of Pr"], "other_endings": ["in the same DFT with PtCoO₂ ending in O, Co at 1.0 Å, O at 1.9 Å and PrMg ending in Mg, Pr at 1.1 Å, Mg at 2.3 Å, which ranks 0.15 J/m² behind: contact potential −4.50 eV and work of separation 4.78 J/m², with a bare work function of 7.89 eV for PtCoO₂, a bare work function of 3.40 eV for PrMg and Mg–O nearest across (its joined cell's furthest atom, of Pr, moved 0.36 Å)", "in the same DFT with PrMg ending in Mg, Pr at 1.1 Å, Mg at 2.3 Å, which ranks 0.29 J/m² behind: contact potential −1.87 eV and work of separation 4.63 J/m², with a bare work function of 3.40 eV for PrMg and Mg–Pt nearest across (its joined cell's furthest atom, of Pt, moved 0.66 Å; less sure, for the start of a reaction or of mixing)", "another pair of endings ties with the first, in this ranking or in the potential's alone, so its values could have come first"], "bonding": "shortest distance across 2.63 Å (Mg–Pt, the film's atom first); contacts within 1.17 times their covalent radii and 0.7 Å of both atoms' shortest: Mg–Pt 10.9 per nm² at 2.63–2.64 Å, Pr–Pt 14.6 per nm² at 2.72–2.94 Å", "structure": {"cell_A": [[5.631, 0.0, 0.0], [-2.815, 4.876, 0.0], [0.0, 0.0, 38.4]], "symbols": "O Co O Pt O Co O Pt O Co O Pt O Co O Pt O Co O Pt O Co O Pt O Co O Pt O Co O Pt Mg Pr Mg Pr Mg Pr Mg Pr Mg Pr Mg Pr", "substrate_atoms": 32, "positions_from_the_learned_potential_A": [[1.41, 0.81, 7.38], [0.0, 1.62, 8.25], [-1.41, 2.44, 9.24], [4.22, 2.44, 11.22], [-1.41, 2.44, 13.21], [1.41, 0.82, 14.17], [0.0, 1.63, 15.11], [-0.03, 1.65, 17.33], [0.0, 3.25, 7.38], [-1.41, 4.06, 8.25], [-2.81, 4.87, 9.24], [2.82, 4.88, 11.22], [0.0, 0.0, 13.21], [0.01, 3.26, 14.17], [-1.41, 4.07, 15.11], [-1.42, 4.05, 17.33], [4.23, 0.81, 7.38], [2.82, 1.62, 8.25], [1.41, 2.44, 9.24], [1.41, 2.44, 11.22], [1.41, 2.44, 13.21], [4.22, 0.81, 14.17], [2.81, 1.63, 15.11], [2.83, 1.65, 17.33], [2.82, 3.25, 7.38], [1.41, 4.06, 8.25], [0.0, 4.87, 9.24], [-0.0, 4.88, 11.22], [2.81, 0.0, 13.21], [2.81, 3.26, 14.18], [1.41, 4.07, 15.11], [1.4, 4.08, 17.98], [1.39, 4.06, 31.02], [4.21, 2.44, 30.11], [1.39, 0.81, 29.22], [1.39, 4.07, 27.88], [4.21, 2.45, 26.76], [1.39, 0.83, 25.63], [1.39, 4.08, 24.51], [4.21, 2.45, 23.11], [1.4, 0.83, 22.54], [1.4, 4.08, 20.79], [4.21, 2.45, 19.4], [1.4, 0.82, 19.45]], "relaxed_positions_A": [[1.41, 0.81, 7.38], [0.0, 1.62, 8.25], [-1.41, 2.44, 9.24], [4.22, 2.44, 11.22], [-1.41, 2.44, 13.21], [1.41, 0.81, 14.18], [0.0, 1.62, 15.13], [-0.03, 1.64, 17.32], [0.0, 3.25, 7.38], [-1.41, 4.06, 8.25], [-2.81, 4.87, 9.24], [2.82, 4.88, 11.22], [-0.0, 0.0, 13.21], [0.01, 3.26, 14.19], [-1.41, 4.06, 15.13], [-1.42, 4.03, 17.33], [4.23, 0.81, 7.38], [2.82, 1.62, 8.25], [1.41, 2.44, 9.24], [1.41, 2.44, 11.22], [1.41, 2.44, 13.21], [4.22, 0.8, 14.19], [2.81, 1.63, 15.13], [2.84, 1.65, 17.33], [2.82, 3.25, 7.38], [1.41, 4.06, 8.25], [0.0, 4.87, 9.24], [-0.0, 4.88, 11.22], [2.82, -0.0, 13.21], [2.8, 3.26, 14.19], [1.41, 4.06, 15.15], [1.4, 4.07, 17.93], [1.4, 4.06, 31.02], [4.22, 2.43, 30.1], [1.4, 0.8, 29.22], [1.4, 4.06, 27.87], [4.22, 2.44, 26.75], [1.4, 0.82, 25.63], [1.4, 4.07, 24.51], [4.22, 2.44, 23.18], [1.39, 0.82, 22.55], [1.41, 4.06, 20.87], [4.23, 2.44, 19.43], [1.41, 0.81, 19.48]], "largest_force_eV_per_A": 0.066}, "notes_on_the_results": {"warnings": ["The crystals have begun to react or mix, and the values include that. These atoms have lost at least half of their shortest bonds to their own crystal, and are bonded to the other: 1 Pt of PtCoO₂ (from O to Pr)."]}, "run_times": ["structure search with the learned potential PET-MAD and D3 (44 atoms): 101 s on 16 vCPUs (AMD EPYC).", "r²SCAN+rVV10 relaxation of a slab in our DFT code, 7 runs (12 to 44 atoms): 36 to 365 s each on 16 vCPUs (Intel Xeon).", "r²SCAN+rVV10 single point of a slab in our DFT code, 7 runs (12 to 44 atoms): 25 to 240 s each on 16 vCPUs (Intel Xeon)."]}